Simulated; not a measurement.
{"material": "amorphous Ti₇₀Si₁₅Ge₉La₆ oxide", "nominal_atomic_percent": {"Ge": 3.03, "La": 2.02, "O": 66.33, "Si": 5.05, "Ti": 23.57}, "how_its_cells_were_made": "The learned potential PET-MAD-S 1.6 cooled 6 melts of about 99 atoms (starting temperature 2700 to 3300 K) at 60 to 72 K/ps, with its pressure corrected to DFT's, to 45% of their starting temperature, and then to 300 K in a few ps. VASP, in r²SCAN+rVV10 without spin, then relaxed each glass's atoms and volume at 0 K. Springs kept the hot anions from pairing. So fast a quench leaves more disorder than a real glass has, and the composition may really crystallise or unmix.", "cells": 6, "density": {"method": "The volume that VASP's r²SCAN+rVV10 gave after the learned potential's quench.", "known_error": "It was 4% from the measured density (root mean square) in 45 oxide glasses and dense films.", "g_per_cm3": 3.83}, "thermal_conductivity": {"method": "Calculated by the harmonic theory of Allen and Feldman, in r²SCAN+rVV10 without spin, by our plane-wave PAW DFT code. That relaxed each cell's atoms again at its volume, to 0.003 eV/Å, and found its force constants by perturbation theory, at 500 eV and Γ. They were interpolated to 4×4×4 wavevectors, with the long-ranged forces of the Born charges. A mode's diffusivity sums its couplings to the others by the heat flux, and we gave that sum's delta function a Gaussian's standard deviation of 1.2 to 1.3 meV, which is four spacings of the lower half of the modes. The modes have Bose–Einstein statistics, and the structure is frozen at every temperature. Anharmonicity, the long free paths of sound waves, any electrons' heat and a film's interfaces are left out.", "known_error": "It usually reads low, and it failed its check on films. For about 55 bulk oxide glasses at room temperature, it gave a median 0.8 of the measured value, and 0.65 to 1.1 for eight in ten. About a quarter of those were measured as diffusivities, which we multiplied by our own heat capacities. For 19 oxide and nitride films the median was 0.8 too, but that range was 0.5 to 1.6, and it predicted the changes between one laboratory's films no better than assuming none. In–Zn and In–Ga–Zn oxides read 0.45 to 0.75, and no oxide of Hf or Zr could be checked. Other temperatures are nearly unchecked, and the cold values can be much lower still, as Si₃N₄'s was at 100 K.", "numerical_tests": "In tests on three to fourteen oxide cells each, other k-points, a higher cutoff or HSE06 moved the value at 300 K by under 2%. Twice the atoms moved Al₂O₃'s by 2%, and SiO₂'s by −1 ± 8%. VASP's force constants, with our own sum, agreed within 3% in two cells.", "cautions": ["Some of these results are doubtful; see the notes after them."], "at_300_k_w_per_m_k": 0.987, "its_standard_error_over_the_cells": 0.009, "by_cell_at_300_k_w_per_m_k": {"1": 0.99, "2": 1.01, "3": 0.962, "4": 0.964, "5": 0.983, "6": 1.01}, "thermal_diffusivity_at_300_k_mm2_per_s": 0.415, "by_temperature_w_per_m_k": {"100 K": 0.46, "150 K": 0.66, "200 K": 0.805, "250 K": 0.91, "300 K": 0.987, "400 K": 1.09, "500 K": 1.14, "600 K": 1.18}, "notes_on_the_results": {"cautions": ["In cells 2 and 6, some interpolated modes away from Γ are imaginary, and are left out."]}}, "minimum_thermal_conductivity": {"method": "Cahill and Pohl's formula, for comparison, with the speeds of sound from Voigt's averages of VASP's r²SCAN+rVV10 elastic constants. For those a learned potential proposed how the ions follow a strain.", "known_error": "For about 75 oxides and nitrides, the value at 300 K was a median 1.0 times the measured one, and 0.7 to 1.6 for eight in ten. Such cells' Young's moduli average about a fifth under the measured ones, so the speeds are probably a tenth low.", "longitudinal_and_transverse_speeds_km_per_s": [5.66, 3.0], "at_300_k_w_per_m_k": 1.1, "at_high_temperature_w_per_m_k": 1.2}, "thermodynamics": {"method": "Our harmonic sums over the same r²SCAN+rVV10 modes of our DFT code, at constant volume.", "known_error": "They weren't checked against measurements. They leave out anharmonicity, expansion, the glass transition and the configurational entropy.", "heat_capacity_j_per_g_k": {"100 K": 0.231, "150 K": 0.366, "200 K": 0.474, "250 K": 0.558, "300 K": 0.622, "400 K": 0.707, "500 K": 0.759, "600 K": 0.791}, "vibrational_entropy_at_300_k_j_per_k_and_mole_of_atoms": 17.2, "zero_point_energy_mev_per_atom": 78.8}, "vibrations": {"method": "Our sums over the same harmonic r²SCAN+rVV10 modes and Allen–Feldman diffusivities of our DFT code, with the cells pooled. A participation ratio is 1 where all atoms share a mode's energy equally.", "known_error": "They weren't checked against measurements. In four cells of various glasses, VASP's wavenumbers agreed within about 5 cm⁻¹ (root mean square). So small a cell describes the lowest band poorly, and overstates a localised mode's participation ratio.", "columns": ["per cent of the modes", "their mean diffusivity in mm²/s", "per cent of the conductivity at 300 K", "their mean participation ratio at Γ", "per cent of the infrared intensity at Γ, by the Born charges of every cell"], "by_wavenumber_per_cm": {"0 to 100": [6.1, 0.747, 15.4, 0.28, 0.8], "100 to 200": [15.3, 0.51, 25.4, 0.44, 3.5], "200 to 300": [17.1, 0.426, 22.2, 0.46, 10.5], "300 to 400": [14.9, 0.361, 14.6, 0.45, 15.8], "400 to 500": [12.7, 0.301, 9.0, 0.4, 17.9], "500 to 600": [10.2, 0.29, 5.9, 0.35, 16.3], "600 to 700": [7.7, 0.282, 3.5, 0.3, 12.1], "700 to 800": [5.6, 0.302, 2.1, 0.26, 8.7], "800 to 900": [4.8, 0.249, 1.2, 0.18, 5.7], "900 to 1000": [3.6, 0.189, 0.5, 0.11, 4.6], "1000 to 1100": [1.9, 0.146, 0.2, 0.06, 3.7], "1100 to 1200": [0.1, 0.008, 0.0, 0.02, 0.1], "1200 to 1300": [0.1, 0.033, 0.0, 0.02, 0.2]}}, "dielectric_response": {"method": "Perturbation theory in r²SCAN+rVV10 by our DFT code, on a shifted 2×2×2 mesh, with the ions' part from the harmonic modes at Γ. One soft mode can dominate that part in a cell, so these are medians over every cell.", "known_error": "These weren't themselves checked against measurements. In 356 oxide cells both constants were a median 2% above those of a method in VASP, whose static constant erred by about 25% against measured oxides. That one was 1.6 to 1.8 times too high for five of nine films with much La or Zr, and only 0.4 to 0.6 of the four highest measured constants, those of Nb₂O₅, SrTa₂O₆, LaLuO₃ and a bismuth borate.", "electronic_dielectric_constant": 4.51, "static_dielectric_constant": 21.0, "mean_born_charges_e": {"Ge": 4.02, "La": 4.42, "O": -2.38, "Si": 3.87, "Ti": 4.96}}, "run_times": ["r²SCAN+rVV10 relaxation, perturbation theory with a field and Allen–Feldman sums in our DFT code, 6 runs (98 to 101 atoms): 502 to 562 s each on 16 vCPUs (AMD EPYC)."]}